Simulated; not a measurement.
{"formula": "AgTaF6", "space_group": "P4_2/mcm", "property": "spin–orbit splittings at the band edges", "method": {"name": "r²SCAN with spin–orbit coupling", "program": "dft", "known_error": "In our tests on 11 semiconductors with no atom heavier than tellurium, r²SCAN's split-off energies were typically 5% under the measured ones (in Carrier and Wei, arXiv:cond-mat/0403409), while its gaps are usually too narrow, and its spin splittings have had only one test against measurement (Sakano et al., arXiv:1205.3005)."}, "notes": ["The bands, and so the gap, were made self-consistent with spin–orbit coupling, with no atom moved.", "The crystal has an inversion, which with time reversal keeps every level twofold, so no band's spins are split.", "The remaining notes are on the crystal's structure and ground state.", "r²SCAN puts Cu's and Ag's filled d levels too high, so such a compound's gap is typically 1 to 2 eV too narrow, and can close.", "With spin–orbit coupling a gap in r²SCAN is usually too narrow, so it needn't be nearer the real one than the gap without."], "values": {"r²SCAN_gap_without_the_coupling_eV": 3.96, "r²SCAN_gap_with_the_coupling_eV": 3.83, "valence_top_at": "M", "conduction_bottom_at": "Γ", "valence_spin_splitting_meV": 0, "valence_spin_splitting_coefficient_α_eV_Å": 0, "conduction_spin_splitting_meV": 0, "conduction_spin_splitting_coefficient_α_eV_Å": 0}, "structure": {"cell": {"a": 5.007, "c": 9.383}, "sites": [["Ag", "2b", 0, 0, 0.25], ["Ta", "2c", 0.5, 0.5, 0], ["F", "4i", 0.2303, 0.2303, 0], ["F", "8o", 0.308, 0.308, 0.3575]], "relaxed_in": "r²SCAN", "starting_structure": "a measured one from the Crystallography Open Database"}, "ground_state": {"method": "r²SCAN", "program": "dft", "energy_above_hull_meV_per_atom": 0, "magnetic_order": "none"}, "notes_on_the_results": {"notes": ["Without the coupling, neither edge is a threefold level that lies clear of the other bands, so no split-off energy is given."]}, "run_times": {"this_property": ["r²SCAN+SOC single point with band energies (16 atoms, 75 k-points, with a search for the band edges): 3.2 min on 16 vCPUs (AMD EPYC)."]}}